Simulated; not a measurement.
{"formula": "Na5InCl6", "space_group": "C2/m", "property": "electric field gradients and quadrupole couplings", "method": {"name": "r²SCAN+rVV10", "program": "dft", "known_error": "In our tests on 74 crystals, 83 quadrupole couplings of various elements lay typically 10% from the measured ones, and within 25% four times in five, though small ones can be far off."}, "notes": ["The gradients are for atoms at rest. Vzz is the tensor's principal value of largest size. A coupling is the size of eQVzz/h, for the isotope's tabulated quadrupole moment Q (Stone, IAEA, INDC(NDS)-0833, 2021). A site's number counts its element's sites in the structure's order.", "Spin–orbit coupling is left out, which can move the gradients at and beside In. In our tests it moved some heavy elements' by next to nothing, and Bi's in Bi₂Se₃ by over half.", "The remaining notes are on the crystal's structure and ground state.", "The gap of a halide in r²SCAN+rVV10 is typically 25 to 35% too narrow, by our tests."], "values": {"sites": {"Na1": {"Vzz_1e21_V_per_m2": -0.78, "asymmetry": 0.58, "isotope": "23Na", "quadrupole_coupling_size_MHz": 1.95, "highest_NQR_line_MHz": 1.03}, "Na2": {"Vzz_1e21_V_per_m2": 0.5, "asymmetry": 0.14, "isotope": "23Na", "quadrupole_coupling_size_MHz": 1.26, "highest_NQR_line_MHz": 0.633}, "Na3": {"Vzz_1e21_V_per_m2": -0.193, "asymmetry": 0.6, "isotope": "23Na", "quadrupole_coupling_size_MHz": 0.485, "highest_NQR_line_MHz": 0.257}, "In": {"Vzz_1e21_V_per_m2": 0.91, "asymmetry": 0.44, "isotope": "115In", "quadrupole_coupling_size_MHz": 17.0, "highest_NQR_line_MHz": 2.79}, "Cl1": {"Vzz_1e21_V_per_m2": -0.78, "asymmetry": 0.51, "Vzz_axis": "along b", "isotope": "35Cl", "quadrupole_coupling_size_MHz": 1.53, "highest_NQR_line_MHz": 0.799}, "Cl2": {"Vzz_1e21_V_per_m2": 0.71, "asymmetry": 0.25, "Vzz_axis": "at 35° to its shortest bond (to Na)", "isotope": "35Cl", "quadrupole_coupling_size_MHz": 1.41, "highest_NQR_line_MHz": 0.713}}}, "structure": {"cell": {"a": 7.039, "b": 12.16, "c": 6.996, "beta": 109.82}, "sites": [["Na", "2a", 0, 0, 0], ["Na", "4g", 0, 0.3384, 0], ["Na", "4h", 0, 0.168, 0.5], ["In", "2d", 0, 0.5, 0.5], ["Cl", "4i", 0.2329, 0, 0.7659], ["Cl", "8j", 0.2333, 0.1787, 0.2403]], "relaxed_in": "r²SCAN+rVV10", "starting_structure": "a calculated one from the Alexandria database"}, "ground_state": {"method": "r²SCAN+rVV10", "program": "dft", "energy_above_hull_meV_per_atom": 42, "magnetic_order": "none"}, "notes_on_the_results": {"notes": ["By Löwdin's projections, Cl1's p orbital along the axis of Vzz holds 1.92 electrons, and the two across it 1.89 each on average; Cl2's p orbital along the axis of Vzz holds 1.88 electrons, and the two across it 1.91 each on average. These counts move charge from anions to cations, so they compare only between sites with like neighbours, and to about 0.03 electron. In our tests an imbalance of under 0.2 electron followed the gradient poorly."]}, "run_times": {"this_property": ["r²SCAN+rVV10 single point with electric field gradients (12 atoms, 135 k-points): 7 s on 16 vCPUs (Intel Xeon).", "r²SCAN+rVV10 single point (12 atoms, 135 k-points): 13 s on 16 vCPUs (Intel Xeon).", "Together these used 5.3 vCPU-minutes."]}}